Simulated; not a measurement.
{"formula": "Ca2NiRhGe2", "space_group": "P-4m2", "property": "orbital make-up of the electronic states", "method": {"name": "r²SCAN, with Löwdin's projections of the states", "program": "our DFT code", "known_error": "In our tests on 61 crystals, our DFT code and VASP agreed within 0.05 eV on a centre and 1 point on a share nine times in ten, but another choice of orbitals often changes a share by 10 to 60% of itself, and typically moves a centre by 0.1 eV, or by 0.3 for an early metal's d and 0.7 for a metal's p."}, "notes": ["Our DFT code projects the states on free atoms' orbitals, made orthogonal by Löwdin's method, and our own script averages over energy, so counts and shares are approximate.", "A shell's centre is the mean energy of the middle 80% of its filled states, over all its element's atoms, and its marks are the means around their 10% and 90% points. Its count includes its share of the bonds, so a formally empty shell has one too.", "Energies are from the Fermi level, and states are counted down to −12 eV, or −17 for Ge 4s and Ge 4p. A shell may have gaps between its marks, so its centre is a mean and needn't be a level. Weight in a distant band can pull a mark far out, and the centre too.", "Densities of states are of both spins, and are converged to about 5%, except beside narrow peaks and in dips. Those at the Fermi level are averaged over about 0.1 eV, so beside a steep edge they take in its tail.", "The rest of the states lies in shells that aren't named, such as most elements' outer s, or in no orbital, as between the atoms. Most metals' empty p shells aren't projected on, so their neighbours' counts and shares take in part of that weight.", "The empty d shell of Ca is projected on for the shares, and not for the counts.", "The d shell of Ca is wide enough to take in part of the neighbours' states, so its weight at the Fermi level can be too high."], "caution": "The crystal's structure or ground state is in some doubt; see the notes after the results.", "values": {"filled_shells": {"Ni 3d": {"electrons_per_atom": 8.9, "centre_eV": -2.21, "lower_mark_eV": -3.6, "upper_mark_eV": -1.2}, "Rh 4d": {"electrons_per_atom": 8.5, "centre_eV": -2.99, "lower_mark_eV": -4.7, "upper_mark_eV": -1.3}, "Ge 4s": {"electrons_per_atom": 1.6, "centre_eV": -9.05, "lower_mark_eV": -10.0, "upper_mark_eV": -5.1}, "Ge 4p": {"electrons_per_atom": 3.5, "centre_eV": -2.98, "lower_mark_eV": -4.8, "upper_mark_eV": -0.6}}, "states_at_the_fermi_level_per_eV_per_atom": 0.57, "mean_states_per_eV_per_atom_in_ranges_from_the_fermi_level": {"−1.5 to 0 eV": 0.49, "−0.3 to 0 eV": 0.58, "0 to 0.3 eV": 0.67, "0 to 1.5 eV": 0.56}, "shares_at_the_fermi_level_percent": {"Ge 4p": 29, "Ca 3d": 27, "Rh 4d": 18, "Ni 3d": 16, "Ge 4s": 2, "the rest": 10}, "states_at_the_fermi_level_per_eV_per_atom_of_its_element": {"Ca 3d": 0.46, "Ni 3d": 0.53, "Rh 4d": 0.61, "Ge 4s": 0.028, "Ge 4p": 0.49}}, "structure": {"cell": {"a": 4.167, "c": 6.806}, "sites": [["Ca", "2g", 0, 0.5, 0.3227], ["Ni", "1a", 0, 0, 0], ["Rh", "1b", 0.5, 0.5, 0], ["Ge", "2g", 0, 0.5, 0.8044]], "relaxed_in": "r²SCAN", "starting_structure": "a calculated one from the Open Quantum Materials Database"}, "ground_state": {"method": "r²SCAN", "program": "our DFT code", "energy_above_hull_meV_per_atom": 52, "magnetic_order": "ferromagnetic", "kind_of_order_is_decided_in_this_method": false}, "notes_on_the_results": {"notes": ["Within 1.5 eV of the Fermi level the density of states, per eV and atom and averaged over about 0.1 eV, is highest (1.06) at the lower end of that range. Within 1.5 eV of the Fermi level it is lowest (0.29) at −0.90 eV.", "The remaining notes are on the crystal's structure and ground state.", "The magnetic order is undecided, since the lowest states are too close to rank with confidence. DFT often gives a metal weak moments that the real one lacks, so this one's may not be real."]}, "run_times": {"this_property": ["Our DFT code, r²SCAN single point with density of states, 2 runs (6 atoms, 405 k-points, 2,560-point k-mesh for the density of states, spin-polarised): 39 to 46 s each on 16 vCPUs (AMD EPYC).", "Of these, the runs added for the analysis of the shells (methods run: r²SCAN) used 10 vCPU-minutes.", "Of these, the runs added for the analysis of the Fermi level (methods run: r²SCAN) used 12 vCPU-minutes.", "A calculation may also rest on runs that weren't added for it."]}}